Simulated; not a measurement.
{"what": "The passage of one Fe atom through monolayer 1H-WS₂ with no defect.", "series": ["Metals through monolayer 1H-WS₂ with no defect (the metal changes)", "Fe through openings in monolayer 1H-WS₂ (the opening changes)", "Fe through sheets with no defect (the sheet changes)"], "method": "Plane-wave PAW DFT in our DFT code, with a smooth cutoff about 510 eV, Gaussian smearing of 0.01 eV, a dipole correction and a search for lower electronic states at each minimum and top. Structures, and every value that names no other method, are from r²SCAN+rVV10 on Γ alone, at its own lattice constant. The values of HSE06+rVV10, rev-vdW-DF2, RPBE are single points at those structures, and not their own minima or saddles. HSE06's rVV10 has our DFT code's own fitted damping. RPBE has no dispersion. Each value under energies includes the change that r²SCAN+rVV10 gave on a Γ-centred 3×3 k-mesh. The periodic cell is neutral, with one guest, and the sheet free-standing, with no substrate, metal film or field. Energies are static, with no zero-point or thermal terms, and with collinear spin and no spin–orbit coupling.", "search": "The learned potential PET-MAD-S 1.6 proposed the structures: it dropped the atom on up to ten spots of each face (or of one, where they're alike) and put it at 16 random places in the sheet, all within 2.4 Å of the cell's middle, and relaxed 11 ways through, of which 2 had their minima relaxed in DFT. The minima and tops given here were then relaxed in r²SCAN+rVV10, with every atom free and the cell fixed, the tops by a climbing elastic band. The atom was also dropped on any of the usual sites that those lacked in r²SCAN+rVV10 itself. The path is the lowest over all those hops, which may be joined through copies by symmetry. Hops that looked far lower than the highest weren't climbed. No path was tried on which the atom stays behind in place of one of the sheet's, so a lower route may exist.", "lab_check": "The barriers are unchecked, as we found no measured one for a metal's passage through a known opening. Against related measurements, mostly on supported sheets or bulk crystals, r²SCAN+rVV10 missed two of our marks. Taking a top under the free atom's energy plus 0.3 eV as passable, it gave 4 of 5 reported outcomes (3 of them inferred with DFT's help), but not the only one that was blocked, Au at bilayer silica. For K on graphene it gave a binding 46% (0.46 eV) stronger, and a height just over 7% lower, than those on graphite, against marks of 25% and 7%. It met our marks on 6 bond lengths in graphene's holes (1.2% off on average; 4 are EXAFS fits of N-doped carbon powders) and on adatoms' sites and magnetism (5 of 6 right, but not Co's site).", "known_errors": "The search can miss a lower path or minimum. A second one, with other random starts and twice the effort, moved 5 of 58 random cases' barriers by over 0.1 eV: one down by 0.4 eV (53%), and four up by 8 to 14%. Another learned potential led DFT to a barrier over 0.1 eV lower in 2 of 27 (by 4 to 5%), and to such a deeper minimum in 1 of 28 (by 7% of its binding). Cells about twice as large moved 10 barriers by 0.05 eV on average (1.5% of their mean, but 45% of the smallest), and their binding energies by up to 7%, though the cases that depend most on the k-mesh weren't among them. In 4 cases VASP, on the same structures, differed by up to 0.02 eV in the barrier (at most 8%) and up to 0.13 eV in the binding energy (29% of that one).", "definitions": "A minimum counts if the guest has pulled none of the sheet's atoms from its place, or else only where no other was found. A landing is the lowest such one that an atom dropped from that side relaxed into, which can lie within the sheet, or at which the proposed paths stopped at over 2.1 Å from the middle on that side, if the way from there has the same top. A barrier is the path's top over that landing, so it leaves out the energy to get away again afterwards. The binding energy is the free atom's and the empty sheet's, less that of the deepest minimum that counts, which needn't lie on the path. A height is over the sheet's middle plane, as that lies about the atom. The solid metal is bcc Fe.", "empty_sheet": {"cell": "W27S54", "unstrained_lattice_constant_A": 3.17, "faces_are_alike": true, "widest_straight_channel_radius_to_the_nuclei_A": 1.83, "cell_moment_muB": {"r²SCAN+rVV10": 0.0, "HSE06+rVV10": 0.0, "rev-vdW-DF2": 0.0, "RPBE": 0.0}, "highest_filled_and_lowest_empty_level_from_the_upper_vacuum_eV": {"r²SCAN+rVV10": [-5.95, -3.98], "HSE06+rVV10": [-6.19, -3.83]}}, "free_atom_moment_muB": {"r²SCAN+rVV10": 4.0, "HSE06+rVV10": 4.0, "rev-vdW-DF2": 4.0, "RPBE": 4.0}, "energies": {"barrier_from_above_eV": {"r²SCAN+rVV10": 2.61, "HSE06+rVV10": 2.62, "rev-vdW-DF2": 2.57, "RPBE": 2.96}, "binding_energy_eV": {"r²SCAN+rVV10": 1.65, "HSE06+rVV10": 0.63, "rev-vdW-DF2": 1.95, "RPBE": 1.21}, "top_over_the_free_atom_eV": {"r²SCAN+rVV10": 0.96, "HSE06+rVV10": 1.99, "rev-vdW-DF2": 0.62, "RPBE": 1.75}, "deepest_minimum_over_the_solid_metal_eV": {"r²SCAN+rVV10": 3.23}, "top_over_the_solid_metal_eV": {"r²SCAN+rVV10": 5.84}}, "agreement": {"barrier_from_above": "The 4 functionals span 0.39 eV (15% of r²SCAN+rVV10's value), and agree on the sign.", "binding_energy": "The 4 functionals span 1.32 eV (80% of r²SCAN+rVV10's value), and agree on the sign.", "top_over_the_free_atom": "The 4 functionals span 1.37 eV (143% of r²SCAN+rVV10's value), and agree on the sign."}, "rates": {"about": "log₁₀ of the passages a second of an atom at the upper landing, by Arrhenius's law with an assumed, and not calculated, attempt frequency of 10¹³ per second. It leaves out getting away on the far side, and the atom's leaving by easier ways.", "at_100_C": {"r²SCAN+rVV10": -22.3, "HSE06+rVV10": -22.4, "rev-vdW-DF2": -21.7, "RPBE": -27.0, "spread_in_decades": 5.3}, "at_400_C": {"r²SCAN+rVV10": -6.5, "HSE06+rVV10": -6.6, "rev-vdW-DF2": -6.2, "RPBE": -9.2, "spread_in_decades": 2.9}}, "landing_from_above": {"height_A": 2.52, "nearest_neighbours_A": {"S": [2.14, 2.14, 2.14], "W": [2.54]}, "guest_hirshfeld_moment_muB": 2.28, "guest_bader_charge_e": 0.66, "largest_move_of_a_sheet_atom_A": 0.16, "cell_moment_muB": {"r²SCAN+rVV10": 2.0, "HSE06+rVV10": 2.0, "rev-vdW-DF2": 2.0, "RPBE": 2.0}, "highest_filled_and_lowest_empty_level_from_the_upper_vacuum_eV": {"r²SCAN+rVV10": [-4.78, -3.75], "HSE06+rVV10": [-4.94, -3.61]}}, "top_of_the_path": {"height_A": -0.0, "nearest_neighbours_A": {"W": [2.23, 2.23, 2.23], "S": [2.38, 2.38, 2.38, 2.38, 2.38, 2.38]}, "guest_hirshfeld_moment_muB": 1.7, "guest_bader_charge_e": 0.48, "largest_move_of_a_sheet_atom_A": 0.4, "cell_moment_muB": {"r²SCAN+rVV10": 2.0, "HSE06+rVV10": 2.0, "rev-vdW-DF2": 2.0, "RPBE": 2.0}, "highest_filled_and_lowest_empty_level_from_the_upper_vacuum_eV": {"r²SCAN+rVV10": [-4.75, -4.25], "HSE06+rVV10": [-5.09, -4.14]}, "energy_of_bending_the_sheet_alone_eV": 4.06}, "path": {"about": "From above to below, in r²SCAN+rVV10, without the finer mesh. Energies count from the landing from above, and the images' include the smearing's entropy.", "steps": [{"minimum_eV": 0.0, "height_A": 2.52, "nearest_neighbours_A": {"S": [2.14, 2.14, 2.14], "W": [2.54]}}, {"hop": "climbed", "top_eV": 0.85, "images_height_A": [2.52, 2.68, 2.75, 2.54, 2.33], "images_eV": [0.0, 0.47, 0.85, 0.54, 0.27], "images_cell_moment_muB": [2.0, 2.0, 2.0, 2.0, 2.0]}, {"minimum_eV": 0.27, "height_A": 2.33, "nearest_neighbours_A": {"S": [2.1, 2.1, 2.1], "W": [2.96, 2.96, 2.96]}}, {"hop": "climbed", "top_eV": 2.65, "images_height_A": [2.33, 1.74, 1.32, 0.63, -0.0, -0.81, -1.15, -2.32, -2.33], "images_eV": [0.27, 0.81, 1.31, 2.31, 2.65, 2.13, 1.58, 0.28, 0.27], "images_cell_moment_muB": [2.0, 2.0, 2.0, 2.0, 2.0, 2.0, 2.0, 2.0, 2.0]}, {"minimum_eV": 0.27, "height_A": -2.33, "nearest_neighbours_A": {"S": [2.1, 2.1, 2.1], "W": [2.96, 2.96, 2.96]}}, {"hop": "a copy of another by symmetry", "top_eV": 0.85, "images_height_A": [-2.33, -2.54, -2.75, -2.68, -2.52], "images_eV": [0.27, 0.54, 0.85, 0.47, 0.0], "images_cell_moment_muB": [2.0, 2.0, 2.0, 2.0, 2.0]}, {"minimum_eV": 0.0, "height_A": -2.52, "nearest_neighbours_A": {"S": [2.14, 2.14, 2.14], "W": [2.54]}}], "higher_paths_tops_eV": [4.03]}, "structures": {"about": "Cartesian positions in Å, from r²SCAN+rVV10, of the guest and of 24 of the sheet's atoms about its way.", "cell": [[14.265, 8.236, 0.0], [-14.265, 8.236, 0.0], [0.0, 0.0, 17.0]], "empty": ["W 3.17 1.83 0.00", "S -3.17 3.66 1.56", "S -3.17 3.66 -1.56", "W 0.00 1.83 0.00", "S 1.59 0.92 1.56", "S 1.59 0.92 -1.56", "W -1.58 4.58 0.00", "S 0.00 3.66 1.56", "S 0.00 3.66 -1.56", "W 1.59 4.58 0.00", "W -3.17 -3.66 0.00", "W 0.00 -3.66 0.00", "W -1.58 -0.92 0.00", "S 0.00 -1.83 1.56", "S 0.00 -1.83 -1.56", "W 3.17 -3.66 0.00", "W 1.59 -0.92 0.00", "S 3.17 -1.83 1.56", "S 3.17 -1.83 -1.56", "S -3.17 -1.83 1.56", "S -3.17 -1.83 -1.56", "W -3.17 1.83 0.00", "S -1.58 0.92 1.56", "S -1.58 0.92 -1.56"], "landing_from_above": ["Fe -1.59 -0.92 2.58", "W 3.17 1.83 0.00", "S -3.18 3.68 1.56", "S -3.17 3.65 -1.57", "W 0.02 1.84 0.01", "S 1.60 0.92 1.58", "S 1.58 0.91 -1.56", "W -1.58 4.57 -0.01", "S 0.01 3.68 1.56", "S 0.00 3.65 -1.57", "W 1.59 4.58 -0.01", "W -3.16 -3.68 0.01", "W 0.00 -3.68 0.01", "W -1.59 -0.92 0.04", "S 0.10 -1.89 1.67", "S -0.02 -1.82 -1.52", "W 3.17 -3.66 -0.01", "W 1.60 -0.90 0.01", "S 3.19 -1.83 1.56", "S 3.16 -1.83 -1.57", "S -3.27 -1.89 1.67", "S -3.16 -1.82 -1.52", "W -3.19 1.83 0.01", "S -1.58 1.03 1.67", "S -1.58 0.90 -1.52"], "top_of_the_path": ["Fe 0.00 0.00 0.00", "W 3.19 1.84 0.00", "S -3.16 3.67 1.56", "S -3.16 3.67 -1.56", "W 0.00 2.23 0.00", "S 1.59 0.92 1.51", "S 1.59 0.92 -1.51", "W -1.57 4.67 0.00", "S 0.00 3.87 1.65", "S 0.00 3.87 -1.65", "W 1.57 4.67 0.00", "W -3.25 -3.70 0.00", "W 0.00 -3.69 0.00", "W -1.93 -1.12 0.00", "S 0.00 -1.83 1.51", "S 0.00 -1.83 -1.51", "W 3.25 -3.70 0.00", "W 1.93 -1.12 0.00", "S 3.36 -1.94 1.65", "S 3.36 -1.94 -1.65", "S -3.35 -1.94 1.65", "S -3.35 -1.94 -1.65", "W -3.19 1.84 0.00", "S -1.59 0.92 1.51", "S -1.59 0.92 -1.51"]}, "run_times": ["relaxation with r²SCAN+rVV10 in our DFT code (3 atoms): 5 s on 8 vCPUs (AMD EPYC).", "starting structures, relaxed by the learned potential PET-MAD-S 1.6 (81 atoms): 47 s on 4 vCPUs (AMD EPYC).", "r²SCAN+rVV10 relaxations in our DFT code, with searches for lower electronic states, 14 runs (81 to 82 atoms): 54 to 872 s each on 16 vCPUs (AMD EPYC, Intel Xeon).", "a search for resting places and paths, by the learned potential PET-MAD-S 1.6 (82 atoms): 1,365 s on 8 vCPUs (AMD EPYC).", "r²SCAN+rVV10 climbing elastic band in our DFT code, with a search for lower electronic states at its top, 6 runs (82 atoms): 1,410 to 2,932 s each on 16 vCPUs (AMD EPYC).", "single points in our DFT code, with searches for lower electronic states, by r²SCAN+rVV10, rev-vdW-DF2, RPBE, 4 runs (1 to 82 atoms): 297 to 922 s each on 16 vCPUs (AMD EPYC).", "HSE06+rVV10 single point in our DFT code, started from r²SCAN+rVV10's, with searches for lower electronic states, 4 runs (1 to 82 atoms): 28 to 41 s each on one H200.", "single points in our DFT code, with searches for lower electronic states, by r²SCAN+rVV10 (81 atoms): 298 s on 16 vCPUs (AMD EPYC).", "r²SCAN+rVV10 relaxation of the solid metal in our DFT code (1 atoms): 9 s on 8 vCPUs (AMD EPYC)."]}